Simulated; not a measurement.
{"material": "amorphous SiO₂/largely crystalline HfO₂ with an oxide layer of 50% Ga and 50% Sn, at 3.6×10¹⁴ cations/cm²", "family": "thinner and thicker dipole layers between amorphous silica and largely crystalline hafnia", "design": {"dopant": "Sn", "codopant": "Ga", "share": 50, "cations": 4}, "added_cations_1e14_per_cm2": {"Ga": 1.81, "Sn": 1.81}, "method": "Learned potentials made this structure. NEP89 quenched the two films, and PET-MAD relaxed them, and then, with every mass set to 25 u, melted the middle of the stack at 5000 K, held it at 3200 K for 4.5 ps, cooled it to 1400 K in 9 ps and then to 100 K, and relaxed it. r²SCAN at 500 eV (PAW, Γ point, dipole correction) then relaxed it for up to 12 steps, towards 0.12 eV/Å. Atoms tagged 0 stayed where the potentials put them, and those tagged 2 moved as one body. The undoped stacks' and crystalline oxides' values were calculated beforehand in the DFT code, with the same PAW files. A threshold shift is the vacuum step of a blank, which is the same stack with a layer of HfO₂, less this stack's. The blank's layer has as many cations as this one. What HSE06 adds to the blank is taken from a blank with eight. No cell was tested for whether bonds still join the silica to the hafnia.", "check_against_measurements": "At this dose the method failed its check. With La, Al and Y, mean shifts from the blank were 0.165 V off, where predicting no shift gives 0.166, though the three came out in the measured order. From the stack with no layer, which wasn't the check's zero, they were 0.05 V off. The measured values were interpolated or scaled from other doses, and the other elements and quantities are unchecked at this one. No measured shift was compared for Ga. No measured shift was compared for Sn.", "limits": "There is no silicon channel, gate metal or fixed charge, and the layer was put at the interface by hand. The potentials have no explicit long-range electrostatics. PET-MAD's energies favour large dipoles more than r²SCAN's do, so it probably exaggerates differences between layers. The slab's free faces can set its gap. The melt's height is fixed by an assumed volume for each oxide, which the added thickness mostly repeats.", "note": "This is one small glass. Its step scatters from glass to glass by 0.6 to 1.2 V, depending on the layer, so only the mean of many is a prediction. A state's shares are as the DFT code divides it among the atoms, and another division would give other shares.", "zero_of_the_shifts": "The blank only adds HfO₂ to HfO₂, which should shift nothing, yet its vacuum step lies 0.21 ± 0.05 V from that of the stack with no layer, for an unknown cause. So the zero of these shifts is unsure by about that much, and those from the blank were mostly more negative than the measured ones.", "threshold_shift_of_all_cells_V": {"mean": 0.028, "standard_error": 0.079, "cells": 119, "mean_from_the_stack_with_no_layer": 0.277}, "r2SCAN": {"vacuum_step_hafnia_less_silica_eV": -2.719, "slab_gap_eV": 2.549, "highest_filled_state_shares": {"O": 0.93, "Si": 0.07, "Hf": 0.0, "Ga": 0.0, "Sn": 0.0}, "lowest_empty_state_shares": {"O": 0.56, "Si": 0.02, "Hf": 0.09, "Ga": 0.02, "Sn": 0.31}, "threshold_shift_V": 1.732, "largest_force_left_eV_per_angstrom": 0.06, "dopants": {"Ga": {"effective_coordination_number": 3.9, "oxygen_bond_angstrom": 1.85, "share_of_its_oxygens_on_Si": 0.5, "share_of_its_oxygens_on_Hf": 0.5}, "Sn": {"effective_coordination_number": 4.42, "oxygen_bond_angstrom": 1.981, "share_of_its_oxygens_on_Si": 0.22, "share_of_its_oxygens_on_Hf": 0.78}}, "Si_O_Si_bridges": 41, "oxygens_on_one_Si": 13, "O_O_bonds": 0}, "structure_from_the_learned_potentials": {"cell_angstrom": [10.5, 10.5, 28.0], "elements": "O O Si O O O O O O Si Si O Si Si Si O O O Si O O O Si O O O Si Si O O Si O O O Si O Si O O Si O O O O O Si O Si O Si Si O O Si Si Si O O O O O Si O O O O Si Si O O O O Hf Hf O Hf O O Hf O Hf O O Hf Hf O Hf O Hf O O O O O O Hf O O O O O Hf O Hf O O Hf Hf O O Hf O O O O O O O O O Hf O O O O Hf O O Hf Hf Hf O O Hf O Hf Hf O O O O O Hf O O O Ga Ga O O Sn O O O Sn", "tags": "10000100011111010100010000011110100100011101110110011100100100010010101011121212111122212122221111112211112121212221212212112212111122222222112211111111111", "positions_angstrom": [[6.428, 2.25, 12.37], [2.27, 1.735, 8.486], [4.449, 5.534, 6.288], [8.019, 7.15, 5.296], [8.524, 3.012, 6.52], [8.319, 3.709, 13.751], [5.318, 6.712, 5.547], [0.569, 9.319, 8.736], [6.514, 10.289, 7.786], [3.766, 10.47, 10.29], [4.974, 7.985, 11.056], [5.76, 8.432, 9.712], [1.617, 1.843, 9.981], [1.485, 9.438, 15.596], [6.81, 8.898, 8.603], [3.145, 8.35, 18.605], [5.598, 1.404, 5.923], [8.288, 9.182, 9.222], [6.651, 0.181, 6.188], [6.735, 7.722, 7.494], [9.37, 0.597, 7.939], [3.926, 9.201, 11.29], [8.494, 4.187, 7.633], [1.124, 5.967, 8.411], [9.398, 8.479, 6.987], [2.342, 7.92, 7.265], [1.857, 1.486, 6.898], [9.309, 2.585, 10.028], [7.027, 10.317, 11.757], [1.687, 3.325, 10.607], [7.138, 2.571, 13.822], [7.057, 4.287, 8.333], [4.267, 6.539, 11.001], [2.818, 5.676, 6.194], [5.484, 4.293, 8.678], [0.959, 4.009, 13.196], [4.62, 2.615, 6.421], [8.17, 0.663, 5.751], [8.886, 5.684, 7.217], [6.761, 9.224, 12.927], [2.819, 9.521, 14.724], [5.266, 4.283, 10.254], [1.88, 10.378, 6.666], [5.994, 7.964, 12.302], [0.024, 1.483, 10.045], [0.155, 6.165, 9.672], [4.791, 5.529, 7.884], [0.672, 4.118, 11.603], [5.914, 9.79, 14.221], [1.972, 9.331, 7.9], [1.638, 6.504, 6.945], [9.664, 3.577, 11.275], [2.559, 0.885, 10.878], [4.76, 5.072, 11.583], [9.27, 1.555, 6.616], [6.573, 7.714, 5.874], [9.307, 6.844, 9.612], [0.367, 1.914, 6.339], [4.869, 4.063, 5.688], [7.828, 1.889, 10.186], [4.868, 2.918, 8.022], [9.285, 6.987, 6.334], [3.149, 9.836, 8.892], [5.887, 5.272, 12.691], [9.59, 3.572, 8.661], [6.321, 9.27, 5.401], [6.591, 1.236, 11.114], [9.541, 9.507, 8.243], [5.172, 0.876, 10.315], [3.066, 2.214, 6.101], [3.567, 4.206, 12.248], [0.346, 6.641, 5.943], [5.117, 4.287, 18.672], [8.377, 4.447, 18.611], [10.256, 0.432, 19.035], [3.167, 0.716, 21.167], [8.987, 3.571, 16.734], [8.417, 9.808, 20.688], [4.907, 9.708, 18.541], [6.666, 7.403, 22.702], [8.571, 4.914, 15.25], [3.466, 3.197, 18.203], [10.353, 5.704, 18.952], [8.539, 9.99, 15.094], [10.167, 5.964, 21.178], [3.163, 4.59, 22.652], [8.42, 3.299, 22.275], [1.563, 8.051, 16.53], [4.918, 8.551, 22.272], [6.526, 8.405, 18.696], [1.418, 7.08, 20.886], [4.916, 1.834, 20.882], [4.917, 7.082, 20.884], [3.165, 9.84, 22.635], [4.824, 8.145, 16.6], [8.238, 9.653, 18.478], [10.137, 8.475, 18.314], [2.995, 2.446, 15.171], [8.446, 6.044, 17.289], [7.88, 8.678, 16.593], [10.165, 7.402, 22.701], [3.167, 5.963, 21.178], [3.112, 0.443, 19.0], [1.437, 4.241, 18.62], [8.681, 0.527, 16.996], [1.208, 2.622, 17.295], [6.666, 5.966, 21.175], [3.028, 1.671, 16.958], [10.171, 2.149, 22.695], [4.99, 5.684, 17.238], [8.417, 8.554, 22.273], [3.738, 5.423, 14.961], [8.422, 4.558, 20.695], [1.421, 1.834, 20.876], [1.412, 9.805, 20.688], [6.757, 3.278, 18.44], [6.669, 9.846, 22.644], [1.6, 0.063, 16.843], [4.922, 9.806, 20.689], [10.172, 4.592, 22.653], [1.414, 9.516, 18.631], [3.167, 2.146, 22.702], [6.011, 3.268, 14.799], [10.047, 6.161, 15.267], [4.912, 4.556, 20.696], [4.916, 3.299, 22.277], [6.698, 5.773, 19.071], [6.667, 4.592, 22.646], [3.265, 6.753, 17.283], [6.621, 7.02, 17.193], [10.407, 6.771, 17.122], [3.134, 5.649, 19.055], [8.416, 7.083, 20.884], [10.169, 0.714, 21.169], [6.667, 2.152, 22.698], [1.417, 8.549, 22.273], [6.667, 0.717, 21.17], [3.169, 7.4, 22.704], [10.166, 9.844, 22.643], [8.418, 1.834, 20.882], [10.033, 3.238, 19.098], [1.58, 5.545, 17.063], [1.42, 3.298, 22.274], [1.417, 4.554, 20.693], [8.173, 8.82, 13.571], [4.562, 0.271, 16.781], [4.548, 9.538, 15.328], [5.522, 5.039, 14.447], [7.869, 1.225, 14.408], [6.616, 0.362, 19.023], [2.748, 3.995, 14.002], [6.845, 6.003, 15.321], [0.026, 9.669, 14.992], [0.799, 5.653, 11.047], [9.9, 1.916, 17.613]]}, "structure_after_r2SCAN": {"cell_angstrom": [10.5, 10.5, 28.0], "elements": "O O Si O O O O O O Si Si O Si Si Si O O O Si O O O Si O O O Si Si O O Si O O O Si O Si O O Si O O O O O Si O Si O Si Si O O Si Si Si O O O O O Si O O O O Si Si O O O O Hf Hf O Hf O O Hf O Hf O O Hf Hf O Hf O Hf O O O O O O Hf O O O O O Hf O Hf O O Hf Hf O O Hf O O O O O O O O O Hf O O O O Hf O O Hf Hf Hf O O Hf O Hf Hf O O O O O Hf O O O Ga Ga O O Sn O O O Sn", "tags": "10000100011111010100010000011110100100011101110110011100100100010010101011121212111122212122221111112211112121212221212212112212111122222222112211111111111", "positions_angstrom": [[6.469, 2.3, 12.354], [2.27, 1.735, 8.486], [4.449, 5.534, 6.288], [8.019, 7.15, 5.296], [8.524, 3.012, 6.52], [8.427, 3.888, 13.564], [5.318, 6.712, 5.547], [0.569, 9.319, 8.736], [6.514, 10.289, 7.786], [3.774, 10.503, 10.278], [5.025, 8.067, 11.084], [5.758, 8.483, 9.717], [1.622, 1.852, 9.982], [1.778, 9.627, 15.352], [6.81, 8.898, 8.603], [3.443, 8.522, 18.343], [5.598, 1.404, 5.923], [8.292, 9.166, 9.22], [6.651, 0.181, 6.188], [6.735, 7.722, 7.494], [9.37, 0.597, 7.939], [3.968, 9.27, 11.322], [8.494, 4.187, 7.633], [1.124, 5.967, 8.411], [9.398, 8.479, 6.987], [2.342, 7.92, 7.265], [1.857, 1.486, 6.898], [9.331, 2.624, 10.022], [7.117, 10.387, 11.617], [1.728, 3.323, 10.637], [7.298, 2.708, 13.718], [7.057, 4.287, 8.333], [4.319, 6.629, 11.02], [2.818, 5.676, 6.194], [5.484, 4.293, 8.678], [0.99, 4.099, 13.213], [4.62, 2.615, 6.421], [8.17, 0.663, 5.751], [8.886, 5.684, 7.217], [6.993, 9.295, 12.788], [3.128, 9.718, 14.503], [5.26, 4.31, 10.25], [1.88, 10.378, 6.666], [6.087, 8.06, 12.304], [0.03, 1.506, 10.049], [0.168, 6.19, 9.68], [4.791, 5.529, 7.884], [0.717, 4.156, 11.596], [6.309, 9.911, 14.159], [1.972, 9.331, 7.9], [1.638, 6.504, 6.945], [9.717, 3.61, 11.266], [2.552, 0.885, 10.877], [4.805, 5.156, 11.548], [9.27, 1.555, 6.616], [6.573, 7.714, 5.874], [9.29, 6.807, 9.666], [0.367, 1.914, 6.339], [4.869, 4.063, 5.688], [7.831, 1.98, 10.155], [4.868, 2.918, 8.022], [9.285, 6.987, 6.334], [3.149, 9.836, 8.892], [5.968, 5.314, 12.623], [9.59, 3.572, 8.661], [6.321, 9.27, 5.401], [6.604, 1.313, 11.061], [9.541, 9.507, 8.243], [5.166, 0.938, 10.309], [3.066, 2.214, 6.101], [3.57, 4.366, 12.225], [0.346, 6.641, 5.943], [5.431, 4.456, 18.439], [8.686, 4.613, 18.372], [10.553, 0.618, 18.801], [3.48, 0.894, 20.927], [9.31, 3.745, 16.491], [8.73, 9.986, 20.448], [5.223, 9.864, 18.31], [6.979, 7.581, 22.462], [8.843, 5.104, 15.007], [3.778, 3.375, 17.989], [10.65, 5.888, 18.717], [8.81, 10.143, 14.841], [10.48, 6.142, 20.938], [3.476, 4.768, 22.412], [8.733, 3.477, 22.035], [1.853, 8.228, 16.27], [5.231, 8.729, 22.033], [6.842, 8.578, 18.464], [1.731, 7.258, 20.646], [5.228, 2.013, 20.642], [5.23, 7.26, 20.644], [3.478, 10.018, 22.395], [5.126, 8.304, 16.378], [8.562, 9.832, 18.238], [10.454, 8.654, 18.097], [3.239, 2.634, 14.997], [8.748, 6.198, 17.042], [8.225, 8.822, 16.372], [10.478, 7.58, 22.461], [3.48, 6.141, 20.939], [3.419, 0.621, 18.778], [1.733, 4.428, 18.388], [9.004, 0.686, 16.754], [1.516, 2.789, 17.103], [6.979, 6.144, 20.936], [3.34, 1.838, 16.765], [10.484, 2.328, 22.455], [5.309, 5.844, 17.011], [8.73, 8.732, 22.033], [3.909, 5.624, 14.912], [8.735, 4.736, 20.456], [1.734, 2.012, 20.636], [1.725, 9.984, 20.448], [7.07, 3.449, 18.229], [6.982, 10.024, 22.405], [1.906, 0.237, 16.615], [5.235, 9.985, 20.449], [10.485, 4.77, 22.413], [1.741, 9.678, 18.394], [3.48, 2.324, 22.462], [6.236, 3.389, 14.787], [10.319, 6.372, 15.014], [5.225, 4.734, 20.456], [5.229, 3.477, 22.037], [7.011, 5.948, 18.838], [6.98, 4.771, 22.407], [3.566, 6.882, 16.991], [6.934, 7.192, 16.96], [10.694, 6.964, 16.864], [3.428, 5.829, 18.801], [8.728, 7.261, 20.644], [10.482, 0.893, 20.929], [6.98, 2.33, 22.458], [1.73, 8.728, 22.033], [6.98, 0.895, 20.93], [3.482, 7.578, 22.464], [10.479, 10.022, 22.404], [8.731, 2.012, 20.642], [10.325, 3.41, 18.87], [1.846, 5.704, 16.811], [1.733, 3.476, 22.034], [1.73, 4.732, 20.453], [8.462, 8.938, 13.33], [4.867, 0.447, 16.574], [4.837, 9.714, 15.134], [5.713, 5.14, 14.393], [8.145, 1.401, 14.226], [6.929, 0.534, 18.784], [2.799, 4.235, 13.979], [7.102, 6.165, 15.105], [0.316, 9.859, 14.765], [0.857, 5.682, 11.038], [10.201, 2.092, 17.374]]}, "run_times": ["melt and quench of 2 cells with the learned potential PET-MAD, 64 runs (155 atoms): 1,915 to 4,981 s each on 4 vCPUs (AMD EPYC, Intel Xeon).", "r²SCAN relaxation, 128 runs (155 atoms): 108 to 999 s each on 16 vCPUs (AMD EPYC, Intel Xeon).", "HSE06 single point, 4 runs (155 atoms): 549 to 798 s each on 16 vCPUs (AMD EPYC, Intel Xeon)."]}